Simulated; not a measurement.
{"fragment": "CHCNH2", "formula": "C2H3N", "face": "CoSi₂(110)", "about": "Part of a network of reactions for the thermal atomic layer deposition of CoSi2 on itself. The slab was cut from the crystal at rev-vdW-DF2's lattice (a = 5.349 Å), and is 7.6 Å thick, with its lowest 60% of atoms held and Co and Si outermost. In rev-vdW-DF2 its surface energy is 16% above that of the lowest face that was tried, (111), at chemical potentials midway between those of the film's equilibria with its two neighbouring solids. In rev-vdW-DF2's tests of this slab with Cl, CO and an adatom, a finer k-mesh than the energies' moved an energy of adsorption by up to 0.03 eV (1.8%), a wider cell (where the site was the same) by 0.02 eV (1.3%), and more held layers by 0.03 eV (1.8%), where the percentages are of those energies' mean size.", "method": "Plane-wave PAW DFT. rev-vdW-DF2 made the structures and vibrations, from starts that learned potentials proposed, and r²SCAN+rVV10, optB88-vdW and RPBE are single points on those structures. optB88-vdW is close kin to rev-vdW-DF2, so their agreement shows little, and RPBE has no dispersion, so it binds large fragments too weakly. A star marks what is adsorbed. Each fragment is alone in its cell on a clean face, where a film that grows is crowded and rough. Energies are electronic, with no zero-point energy unless they say so. The slab is Co30Si60, with its lowest 54 atoms held, in a cell of 1.21 nm² by 25 Å, with a dipole correction. Its k-mesh is 2×2 shifted for structures and 3×3 shifted for energies, which are extrapolated from a Gaussian smearing of 0.2 eV. Each energy had a search for lower electronic states. rev-vdW-DF2's also tested for a magnet, and the other methods have spin only where it found one. Free molecules and solids were relaxed in rev-vdW-DF2 too, in cells and meshes of their own, and each method has one cutoff for them and the slab. Atoms count as bonded within 1.22 times the sum of their covalent radii plus 0.1 Å, and hollows of different stacking aren't told apart. Wavenumbers are with the slab held still, so by the reduced mass the stretch of a bond to one of its atoms is too low, by up to about half where that atom is much the lighter.", "search": "The learned potential PET-MAD relaxed 112 starts, which were made by docking it at random sites. It then tried 64 changes to the lowest. Another learned potential relaxed 144 more starts. DFT relaxed 5 of the proposed structures.", "known_errors": ["Against 9 binding energies of H, O and small molecules on Ru, Rh and Ir, derived from measurements, the mean absolute error was 0.33 eV (29% of the mean size) in rev-vdW-DF2, 0.49 (43%) in r²SCAN+rVV10, 0.33 (29%) in optB88-vdW and 0.29 (25%) in RPBE. In rev-vdW-DF2, all of them were too strong. RPBE's error is mostly that of NH₃ and two alkanes, which it binds too weakly or not at all. In rev-vdW-DF2, 7 differences between them of over 0.2 eV (0.61 on average) were 25% off, and 100% had the right sign. So rev-vdW-DF2 missed our pass mark (0.2 eV and 25%, with differences under 50% off and 85% right in sign). Trends between faces are barely tested. No measured case had a halogen, a precursor or a large ligand, or was on Mo or a compound.", "A random 75 early fragments were searched again, about three times as hard and from another seed. In rev-vdW-DF2 that found a state over 0.1 eV lower (3% of a mean formation energy) in 6 of them, by at most 0.8 eV. The larger ones among them had had about 50 to 65 starts on PET-MAD, where later ones have 112."], "adsorption_energy_eV": {"reaction": "CHCNH2(g) → CHCNH2*", "rev-vdW-DF2": -2.92, "r²SCAN+rVV10": -3.28, "optB88-vdW": -2.85, "RPBE": -2.12, "range": "1.16 eV, 42% of their mean size (0.43 eV without RPBE)", "signs": "agree"}, "formation_energy_eV": {"reaction": "2 CH4(g) + NH3(g) → CHCNH2* + 4 H2(g)", "rev-vdW-DF2": 2.17, "r²SCAN+rVV10": 2.3, "optB88-vdW": 2.19, "RPBE": 3.14, "range": "0.97 eV, 40% of their mean size (0.13 eV without RPBE)", "signs": "agree"}, "desorption": {"about": "Whole, by detailed balance with an ideal gas, assuming that every collision sticks with no barrier, on 15 sites a nm². It may react sooner. The adsorbate's atoms vibrate harmonically on a rigid slab, with imaginary modes and those under 50 cm⁻¹ raised to that, which understates the entropy of what is loosely bound.", "°C": [200, 300, 400], "rev-vdW-DF2_zero_point_change_on_adsorbing_eV": 0.11, "free_energy_of_adsorption_at_10_Pa_eV": {"rev-vdW-DF2": [-1.49, -1.2, -0.91], "r²SCAN+rVV10": [-1.85, -1.56, -1.28], "optB88-vdW": [-1.41, -1.13, -0.84], "RPBE": [-0.68, -0.39, -0.11]}, "log10_rate_constant_per_s": {"rev-vdW-DF2": [-11.7, -6.5, -2.8], "r²SCAN+rVV10": [-15.6, -9.7, -5.5], "optB88-vdW": [-11.0, -5.9, -2.3], "RPBE": [-3.2, 0.6, 3.2], "range": [12.4, 10.3, 8.7], "range_without_RPBE": [4.6, 3.8, 3.2]}}, "in_rev-vdW-DF2": {"bonded": "C to 1 Co and 1 Si (×2)", "bonds_to_the_slab_Å": {"C1–Si(s)": [1.88], "C1–Co(s)": [2.07], "C3–Si(s)": [1.92], "C3–Co(s)": [2.25]}, "own_bonds_Å": {"C1–H2": 1.1, "C1–C3": 1.42, "C3–N4": 1.37, "N4–H5": 1.02, "N4–H6": 1.02}, "bader_charge_e": -1.31, "bader_charges_e": {"C1": -0.82, "H2": 0.02, "C3": -0.2, "N4": -1.09, "H5": 0.38, "H6": 0.39}, "work_function_eV": {"clean": 5.09, "with_it": 4.47}, "d_band_centre_of_the_bonded_atoms_when_clean_eV": -1.17, "largest_move_of_a_slab_atom_Å": 0.15, "wavenumbers_cm-1": "87 221 273 318 397 425 435 510 701 798 1043 1134 1251 1350 1584 2942 3406 3524", "poses_and_their_eV_above_it_on_the_structures_mesh": [["C to 1 Co and 1 Si (×2)", 0.0], ["C to 1 Co and 1 Si (×2)", 0.08], ["C to 1 Si (×2)", 0.13], ["C to 1 Si (×2); N to 1 Co", 0.22], ["C to 2 Si; C to 1 Co and 1 Si", 0.32]], "structure_Å": "C1 0.00 0.00 1.45; H2 0.45 -0.36 2.39; C3 -0.61 1.27 1.53; N4 -0.69 1.90 2.74; H5 -0.16 1.54 3.53; H6 -0.88 2.90 2.76; Co(s) 1.07 1.09 0.05; Si(s) 0.31 -1.19 0.03; Si(s) -0.95 2.38 -0.01"}, "run_times": ["a search for a fragment's poses with the learned potential PET-MAD (96 atoms): 921 s on 16 vCPUs (Intel Xeon).", "relaxations with a learned potential, and not DFT (96 atoms): 24 s on one shared H100.", "rev-vdW-DF2 relaxation of a slab, 6 runs (90 to 96 atoms): 25 to 328 s each on 16 vCPUs (AMD EPYC, Intel Xeon).", "rev-vdW-DF2 single point on a slab, with a search for lower electronic states, 3 runs (90 to 96 atoms): 59 to 470 s each on 16 vCPUs (AMD EPYC, Intel Xeon).", "r²SCAN+rVV10 single point on a slab, with a search for lower electronic states, 2 runs (90 to 96 atoms): 132 to 376 s each on 16 vCPUs (AMD EPYC, Intel Xeon).", "optB88-vdW single point on a slab, with a search for lower electronic states, 2 runs (90 to 96 atoms): 53 to 154 s each on 16 vCPUs (AMD EPYC, Intel Xeon).", "RPBE single point on a slab, with a search for lower electronic states, 2 runs (90 to 96 atoms): 38 to 68 s each on 16 vCPUs (AMD EPYC, Intel Xeon).", "rev-vdW-DF2 force constants of an adsorbate by finite differences in the DFT code (96 atoms): 591 s on 16 vCPUs (AMD EPYC)."]}